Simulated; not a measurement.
{"formula": "CsRb2AsS4", "space_group": "I-42m", "property": "refractive index and optical absorption", "method": {"name": "r²SCAN+rVV10 by independent particles, moved to HSE06's gap, without excitons, local fields, phonons or spin–orbit coupling", "program": "dft", "known_error": "In our tests on 54 crystals with direct gaps over 1.2 eV, it missed the refractive index measured below the gap by 3% on average, while Abbe numbers were about a quarter too high, and absorption near the edge was often only half the measured."}, "notes": ["The onsets share the error of HSE06's gap. In our tests on 150 semiconductors to which it gave 1 to 4 eV, HSE06 missed the measured gap by 0.3 eV on average, and was up to about 1 eV too narrow in ionic ones.", "Coordinates of k are in the reciprocal axes of the conventional cell.", "The remaining notes are on the crystal's structure and ground state.", "The gap in r²SCAN+rVV10 is typically 20 to 30% too narrow, by our tests."], "structure": {"cell": {"a": 8.118, "c": 8.582}, "sites": [["Cs", "2a", 0, 0, 0], ["Rb", "4d", 0, 0.5, 0.25], ["As", "2b", 0, 0, 0.5], ["S", "8i", 0.1579, 0.1579, 0.3604]], "relaxed_in": "r²SCAN+rVV10", "starting_structure": "a calculated one from the Alexandria database"}, "values": {"refractive_index_at_long_wavelengths": 1.85, "electronic_permittivity": 3.44, "refractive_index_at_589_nm": 1.91, "refractive_index_at_589_nm_by_polarisation": {"across c": 1.92, "along c": 1.9}, "birefringence_at_long_wavelengths": 0.021, "birefringence_at_589_nm": 0.022, "abbe_number": 21, "onset_of_direct_absorption_at_1_per_μm_eV": 3.81, "onset_above_band_gap_eV": 0.53, "onset_of_direct_absorption_at_10_per_μm_eV": 4.36, "direct_absorption_at_589_nm_per_μm": 0, "efficiency_of_an_ideal_solar_cell_0.5_μm_thick_by_direct_absorption_percent": 0.5}, "ground_state": {"method": "r²SCAN+rVV10", "program": "dft", "energy_above_hull_meV_per_atom": 97, "magnetic_order": "none"}, "notes_on_the_results": {"notes": ["Every transition is moved up by 0.85 eV, which makes the least direct gap 3.31 eV, as in HSE06. The band gap in HSE06 is 3.27 eV, and without phonons nothing is absorbed between the two.", "The transition across r²SCAN+rVV10's least direct gap, at the zone-boundary point k = (0, 0, 1), is weak: its Kane energy 2|p|²/m is 0.04 eV, as a mean over polarisations (0.06 across c and 0.00 along c). That is summed over the 2 transitions within about 0.03 eV of the lowest. The first transition at that point whose mean Kane energy is 1 eV or more lies 2.22 eV higher.", "Direct absorption that is under 1 per μm, but can still matter in a thick piece, begins at the least direct gap of 3.31 eV.", "The polarisations' onsets lie close together: their spread, from where one reaches 1 per μm to where all do, is 0.04 eV.", "Up to 10 eV, the mean ε₂, smoothed by 0.1 eV, has peaks of 2.4 at 4.5 eV, 5.4 at 6.4 eV, 7.3 at 7.5 eV and 4.4 at 9.4 eV."]}, "run_times": {"this_property": ["HSE06 single point (8 atoms, 32 k-points): 13 s on 16 vCPUs (Intel Xeon).", "r²SCAN+rVV10 single point with independent-particle optics (8 atoms, 4×4×4 k-mesh, 82 bands, k·p interpolation between the k-points): 26 s on 4 vCPUs (Intel Xeon).", "r²SCAN+rVV10 single point with independent-particle optics (8 atoms, 4×4×4 k-mesh, 1 k-point for the optics, 17 empty bands): 16 s on 4 vCPUs (Intel Xeon).", "Together these used 6.3 vCPU-minutes."]}}